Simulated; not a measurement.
{"material": "monolayer α-In₂Se₃ (tetrahedral In down) on Mg(0001)", "family": "contacts to monolayer semiconductors", "design": {"channel": "tetra-down-In2Se3", "contact": "Mg", "face": null}, "method": "r²SCAN+rVV10 with PAW at 420 eV and 0.1 eV of Gaussian smearing relaxes one sheet on a slab at least 6.5 Å thick, from a structure that the learned potential PET-MAD has chosen and relaxed. A metal's values are the mean of two thicknesses. The free sheet's band edges are HSE06's, with spin–orbit shifts from r²SCAN in VASP.", "check_against_measurements": {"summary": "Against published spectra of 18 monolayers on clean conductors (such as those of Bruix et al.), hole barriers were 0.20 eV off (root mean square, and 0.64 at worst), and the change from one channel to another 0.13 eV off, while three monolayer transistors' electron barriers (Xing et al. and Liu et al.) were 0.16 to 0.63 eV under the calculated ones. The change from one contact to another is much less sure: in those spectra it was 0.23 eV off, no better than predicting no change (0.20), and in devices, mostly of thicker flakes that were calculated as one sheet, it was 0.34 eV off against 0.42, a gain that rests on one laboratory's series, with only 5 of 14 large calculated changes measured at half their size or more. One more measured contact gave no result, as its relaxation didn't settle. A later comparison, with one spectrum each of MoSSe, WSSe, PtTe₂, phosphorene, arsenene and PbI₂ (such as that of Sakano et al.), was worse: their hole barriers were 0.38 eV off (0.73 for phosphorene), and a change of channel 0.41 eV, against 0.73 for predicting none. Beyond those, only the dichalcogenides of Mo and W, PtSe₂, InSe and GaSe were compared. The other properties, the metallic compounds and most of the other contacts weren't.", "properties": {"electron barrier": {"bar": "missed, with an error of 0.23 eV in a change of contact in spectra, against 0.20 for predicting no change, though it met the bar in devices and, over all the spectra, for a change of channel", "least_change_taken_as_resolved": "0.45 eV"}, "hole barrier": {"bar": "missed, with an error of 0.23 eV in a change of contact in spectra, against 0.20 for predicting no change, though it met the bar in devices and, over all the spectra, for a change of channel", "least_change_taken_as_resolved": "0.45 eV"}}, "failed": {"a barrier's change between two contacts, against spectra": "an error in a change of 0.23 eV, against a bar of 0.40 and 0.20 for predicting no change, though it beat that against devices"}}, "no_result": "The atoms were still rearranging after 33 steps of relaxation.", "run_times": ["starting structure from the learned potential PET-MAD, 2 runs (149 to 170 atoms): 66 to 129 s each on 16 vCPUs (AMD EPYC).", "r²SCAN+rVV10 relaxation in our DFT code, 4 runs (149 to 170 atoms): 1,505 to 5,658 s each on 60 vCPUs (AMD EPYC, Intel Xeon).", "r²SCAN+rVV10 single points on the whole and its two parts in our DFT code (170 atoms): 715 s on 60 vCPUs (AMD EPYC).", "r²SCAN+rVV10 single point in our DFT code (170 atoms): 623 s on 60 vCPUs (AMD EPYC)."]}